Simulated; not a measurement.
{"formula": "AgBr", "space_group": "Fm-3m", "property": "relaxed structure and ground state", "method": {"name": "optB86b-vdW", "program": "VASP 6.6.1", "in_general": "The crystal is relaxed with density functional theory in VASP, a plane-wave PAW code, using optB86b-vdW, a nonlocal van der Waals functional, with spin. DFT starts from a learned potential's guess (PET-MAD or PET-OMat) where that lies near the starting structure, and from the starting structure too where the guess goes far. A few collinear magnetic orders are tried wherever a moment survives, and the relaxation keeps the starting symmetry unless such an order lowers it. All this is at 0 K, for perfectly ordered crystals, without zero-point energy, spin–orbit coupling or a Hubbard U. VASP gives the energies, forces and stresses, and our own optimiser moves the atoms and the cell, with the stress corrected for the finite cutoff."}, "values": {"volume_Å3_per_atom": 23.77, "density_g_per_cm3": 6.56, "formation_energy_eV_per_atom": -0.302, "band_gap_eV": 0.6, "least_direct_gap_eV": 2.49, "magnetic_order": "none"}, "structure": {"cell": {"a": 5.75}, "sites": [["Ag", "4a", 0, 0, 0], ["Br", "4b", 0.5, 0.5, 0.5]], "relaxed_in": "optB86b-vdW", "starting_structure": "a measured one from the Crystallography Open Database", "before_relaxation": {"space_group": "Fm-3m", "cell": {"a": 5.772}, "sites": [["Ag", "4a", 0, 0, 0], ["Br", "4b", 0.5, 0.5, 0.5]]}}, "measured": ["Measured at an unlisted temperature: a = 5.772 Å (Hull and Keen, Physical Review B, 1999; COD 9011682). The relaxed volume is 1.1% smaller."], "notes_on_the_results": {"notes": ["Relaxed AgBr: space group Fm-3m, 2 atoms in the primitive cell, 23.77 Å³ per atom, 6.56 g/cm³", "Neighbours: Ag has 6 Br at 2.88 Å [AgBr₆ octahedron]. Br has 6 Ag at 2.88 Å.", "Formation energy: −0.302 eV per atom, from fcc Ag (space group Fm-3m) and solid Br₂ (space group Cmce).", "Magnetism: no moments. No lower state came from starting with parallel or opposed spins.", "Band gap (optB86b-vdW): 0.60 eV, indirect, from L to Γ. The least direct gap is 2.49 eV, at Γ."]}, "run_times": {"this_calculation": ["VASP, optB86b-vdW single point, 5 runs: from 10 s (2 atoms, 5×5×5 k-mesh, spin-polarised, light settings) to 42 s (4 atoms, 108 k-points, spin-polarised, light settings) on 16 vCPUs, summing to 1.9 min.", "The learned potential PET-OMat, finite-difference Hessian to precondition DFT's relaxation (2 atoms): 10 s on 4 vCPUs (AMD EPYC).", "VASP, optB86b-vdW relaxation (2 atoms, 6×6×6 k-mesh, 3 steps): 35 s on 16 vCPUs (AMD EPYC).", "VASP, optB86b-vdW single point with band energies (2 atoms, 432 k-points, bands at 109 k-points): 26 s on 16 vCPUs (AMD EPYC).", "Together these used 48 vCPU-minutes."]}}